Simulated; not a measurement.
{"material": "amorphous Ge₂₀Se₇₃S₇", "family": "infrared chalcogenide glasses", "design": {"base": "Se", "second": "Ge", "second_percent": 20, "third": "S", "third_percent": 7, "fourth": null, "fourth_percent": 0}, "nominal_atomic_percent": {"Ge": 20.0, "S": 7.0, "Se": 73.0}, "method": "One cell of this glass, which learned potentials quenched from the melt and DFT then relaxed. One cell's values scatter about the glass's. The melts were cooled under a load, which was chosen to bring six trial glasses near their measured densities. So fast a quench leaves more disorder than a real glass has, and the composition may really crystallise or unmix. VASP then calculated the cells in r²SCAN+rVV10 at one k-point, without spin. A cell counts as relaxed if no force is over 0.15 eV/Å. A learned potential proposes how the ions follow a strain or a field, and directions in which it slides are pinned. That can leave one cell's modulus a fifth too high. The moduli are Voigt's averages, an upper bound. Neighbours are counted within 0.4 Å of the sum of their covalent radii but not across four-membered rings, and their means are over the atoms. The mean bond length averages each kind of bond's median. The formation energy is from the elements' crystals and molecules, whose runs had their own cutoff and k-meshes, with no correction. The electrons' responses are plain r²SCAN's. The spectrum is of independent electrons on a finer mesh, with the empty bands raised by HSE06's shift. Tauc's line is fitted where α is 100,000 to 400,000 per cm. The index is at 1550 nm, from that spectrum alone. The index leaves out the defects' absorption, below the Tauc gap or under 0.25 eV in r²SCAN. A nearly gapless cell's index can be a fifth from the others'.", "check_against_measurements": {"summary": "Against measurements on chalcogenide films and glasses, this method's mean error, and its root-mean-square error in a change, were: density 3% low and 4% (32 cases, and 1 with no value); Young's modulus 14% low and 20% (32 cases); index 7% high and 11% (18 cases); dielectric constant κ 4% high and 24% (8 cases, and 2 with no value); Tauc gap 22% low and 29% (27 cases). Over amorphous materials of all sorts, they were 1% high and 2% for 50 bond lengths, and 1% high and 13% for 53 coordination numbers. Between like materials the Tauc gap did no better than predicting no change. There were too few cases to judge dielectric constant κ. No formation energy or thermal conductivity was compared.", "properties": {"density": {"bar": "met", "least_change_taken_as_resolved": "10%"}, "Young's modulus": {"bar": "missed, with an error in a change of 20%, against a bar of 13% and 44% for predicting no change", "least_change_taken_as_resolved": "22%"}, "refractive index": {"bar": "missed, with an error in a change of 11%, against a bar of 3.5% and 22% for predicting no change", "least_change_taken_as_resolved": "13%"}, "mean bond length": {"bar": "missed, with an error in a change of 2.7% among films, against a bar of 2% and 22% for predicting no change", "least_change_taken_as_resolved": "4%"}, "mean coordination number": {"bar": "missed, with an error in a change of 13% (15% among films), against a bar of 10% and 69% for predicting no change", "least_change_taken_as_resolved": "17%"}}, "failed": {"Tauc gap, between like materials": "an error in a change of 29%, against a bar of 9% and 24% for predicting no change"}}, "atoms_in_the_cell": {"Ge": 20, "S": 7, "Se": 73}, "density_g_per_cm3": 4.003, "youngs_modulus_gpa": 13.361, "mean_coordination": 2.4, "mean_bond_length_angstrom": 2.359, "formation_energy_ev_per_atom": -0.097, "static_dielectric_constant": 7.64, "refractive_index": 2.449, "tauc_gap_ev": 1.711, "bulk_modulus_gpa": 9.656, "shear_modulus_gpa": 5.263, "electronic_dielectric_constant": 6.01, "hse06_gap_between_levels_at_gamma_ev": 1.89, "failures": [], "structure_from_the_learned_potential": {"cubic_cell_side_angstrom": 14.516, "positions_angstrom": {"Ge": [[5.305, 14.342, 1.148], [3.693, 5.641, 6.763], [0.504, 7.647, 12.272], [2.355, 1.588, 2.689], [13.631, 0.37, 2.659], [11.897, 13.088, 11.837], [8.899, 7.572, 10.265], [3.561, 11.222, 8.268], [14.312, 1.326, 12.095], [1.354, 9.316, 0.714], [7.409, 4.98, 10.393], [13.8, 4.379, 11.04], [13.139, 0.575, 8.879], [5.503, 2.206, 9.828], [11.004, 13.483, 0.755], [5.439, 11.03, 10.642], [12.753, 14.209, 5.554], [4.878, 0.002, 4.533], [5.483, 14.343, 12.343], [11.002, 10.112, 1.62]], "S": [[5.513, 4.066, 11.075], [0.146, 9.567, 13.363], [4.377, 13.25, 13.944], [5.186, 13.027, 2.896], [11.407, 9.684, 3.799], [12.575, 2.716, 11.879], [0.984, 0.336, 1.425]], "Se": [[3.311, 8.162, 0.1], [14.442, 8.544, 2.479], [4.945, 2.433, 7.551], [7.801, 2.2, 5.83], [9.928, 13.436, 13.166], [5.774, 10.389, 8.378], [1.399, 2.528, 13.345], [6.768, 1.58, 13.293], [11.794, 4.014, 3.059], [2.575, 0.576, 4.812], [13.868, 13.725, 13.03], [6.22, 8.89, 4.284], [5.865, 5.624, 5.831], [3.696, 7.062, 8.675], [8.853, 3.382, 9.372], [7.114, 6.782, 8.859], [6.118, 2.022, 4.197], [1.433, 3.798, 2.44], [8.017, 10.073, 5.165], [6.957, 8.428, 0.694], [8.792, 10.992, 1.615], [10.956, 10.555, 9.4], [7.408, 9.999, 13.566], [0.983, 4.518, 4.615], [12.416, 10.834, 11.19], [8.91, 9.963, 10.376], [1.624, 4.05, 11.529], [11.913, 1.103, 1.202], [5.216, 5.578, 3.503], [1.379, 6.563, 9.035], [0.686, 0.884, 9.941], [11.295, 8.299, 0.144], [11.187, 14.419, 10.034], [0.7, 8.524, 10.056], [7.796, 3.274, 1.998], [10.718, 5.29, 1.359], [7.57, 0.254, 0.551], [2.078, 11.39, 1.666], [13.715, 4.303, 8.597], [9.631, 8.516, 4.274], [7.711, 1.323, 9.707], [4.325, 1.977, 1.448], [2.876, 3.508, 7.519], [13.065, 7.127, 1.291], [11.348, 5.164, 5.026], [10.863, 6.604, 9.407], [9.769, 1.568, 4.732], [12.56, 11.685, 0.729], [2.733, 10.318, 3.627], [13.044, 6.272, 12.267], [12.25, 2.595, 7.914], [3.689, 13.508, 7.652], [9.448, 13.07, 2.51], [1.172, 11.061, 5.364], [13.308, 6.517, 5.374], [13.173, 12.805, 3.71], [10.495, 14.379, 6.266], [2.314, 6.443, 13.286], [13.923, 13.396, 7.398], [3.922, 0.838, 10.911], [5.548, 9.683, 2.191], [6.894, 12.865, 11.13], [10.347, 7.488, 7.251], [3.096, 11.367, 10.619], [12.409, 8.329, 6.68], [9.28, 3.791, 0.264], [2.233, 6.463, 5.034], [8.42, 6.223, 12.171], [6.102, 9.064, 11.792], [2.157, 9.72, 6.983], [7.341, 5.573, 2.635], [5.655, 13.296, 6.39], [13.612, 1.724, 4.623]]}}, "structure_relaxed_by_dft": {"cubic_cell_side_angstrom": 14.561, "positions_angstrom": {"Ge": [[5.243, 14.379, 1.163], [3.809, 5.737, 6.891], [0.539, 7.69, 12.305], [2.342, 1.645, 2.727], [13.642, 0.387, 2.677], [11.967, 13.136, 11.92], [9.059, 7.612, 10.285], [3.528, 11.193, 8.228], [14.379, 1.317, 12.183], [1.347, 9.332, 0.735], [7.515, 4.984, 10.356], [13.916, 4.375, 11.128], [13.231, 0.587, 8.945], [5.604, 2.188, 9.829], [11.033, 13.515, 0.766], [5.452, 11.026, 10.617], [12.811, 14.328, 5.609], [4.83, 0.049, 4.575], [5.467, 14.366, 12.392], [10.958, 10.119, 1.563]], "S": [[5.578, 4.104, 11.004], [0.177, 9.612, 13.397], [4.283, 13.32, 13.981], [5.048, 13.078, 2.941], [11.377, 9.513, 3.699], [12.648, 2.721, 11.945], [0.977, 0.367, 1.464]], "Se": [[3.325, 8.205, 0.123], [14.435, 8.525, 2.441], [4.954, 2.408, 7.56], [7.8, 2.319, 5.861], [9.969, 13.485, 13.213], [5.797, 10.478, 8.321], [1.435, 2.508, 13.433], [6.765, 1.533, 13.361], [11.947, 4.157, 2.943], [2.546, 0.675, 4.875], [13.931, 13.762, 13.13], [6.096, 8.895, 4.132], [5.935, 5.722, 5.873], [3.809, 7.193, 8.788], [8.822, 3.345, 9.208], [7.382, 6.762, 8.775], [6.163, 2.001, 4.173], [1.388, 3.855, 2.597], [8.006, 9.827, 5.049], [6.96, 8.495, 0.633], [8.761, 11.046, 1.565], [11.044, 10.631, 9.422], [7.485, 9.937, 13.479], [1.081, 4.423, 4.846], [12.419, 10.86, 11.28], [8.957, 10.012, 10.296], [1.698, 4.0, 11.603], [11.908, 1.105, 1.223], [5.046, 5.47, 3.604], [1.526, 6.534, 9.175], [0.723, 0.858, 10.03], [11.289, 8.42, 14.522], [11.275, 14.453, 10.091], [0.629, 8.489, 10.04], [7.84, 3.307, 2.019], [10.736, 5.46, 1.371], [7.52, 0.173, 0.58], [2.048, 11.415, 1.698], [13.866, 4.292, 8.686], [9.612, 8.298, 4.096], [7.81, 1.3, 9.817], [4.314, 2.002, 1.465], [2.983, 3.632, 7.742], [13.018, 7.201, 1.156], [11.542, 5.075, 5.041], [11.124, 6.777, 9.525], [9.835, 1.75, 4.878], [12.58, 11.71, 0.774], [2.611, 10.351, 3.696], [13.154, 6.256, 12.369], [12.353, 2.629, 8.009], [3.483, 13.487, 7.579], [9.484, 13.078, 2.52], [0.995, 10.992, 5.425], [13.428, 6.451, 5.534], [13.128, 12.885, 3.761], [10.604, 0.074, 6.453], [2.362, 6.508, 13.298], [14.04, 13.498, 7.423], [3.982, 0.823, 10.878], [5.535, 9.837, 2.057], [6.896, 12.839, 11.236], [10.487, 7.444, 7.315], [3.096, 11.304, 10.597], [12.435, 8.404, 6.542], [9.235, 3.954, 0.298], [2.23, 6.45, 5.211], [8.497, 6.223, 12.163], [6.147, 9.03, 11.708], [2.087, 9.667, 6.987], [6.991, 5.57, 2.431], [5.565, 13.458, 6.502], [13.636, 1.778, 4.615]]}}, "run_times": ["melt and quench on a learned NEP in LAMMPS, and an anneal on PET-MAD-S 1.6, 6 runs (100 atoms): 1,062 to 1,109 s each on 4 vCPUs (AMD EPYC).", "r²SCAN+rVV10 relaxation in VASP, 6 runs (100 atoms): 671 to 1,289 s each on 16 vCPUs (AMD EPYC, Intel Xeon).", "r²SCAN response to a field in VASP, 4 runs (100 atoms): 1,741 to 2,707 s each on 16 vCPUs (AMD EPYC).", "r²SCAN+rVV10 force constants in VASP, 4 runs (100 atoms): 553 to 916 s each on 16 vCPUs (AMD EPYC, Intel Xeon).", "r²SCAN+rVV10 elastic constants in VASP, 6 runs (100 atoms): 921 to 1,697 s each on 16 vCPUs (AMD EPYC, Intel Xeon).", "HSE06 levels in VASP, 4 runs (100 atoms): 236 to 275 s each on 16 vCPUs (AMD EPYC, Intel Xeon).", "r²SCAN optical spectrum in VASP, 4 runs (100 atoms): 557 to 936 s each on 16 vCPUs (AMD EPYC)."]}